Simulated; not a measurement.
{"formula": "La8Ag", "space_group": "I4/mmm", "property": "Bader charges", "method": {"name": "r²SCAN, with Bader's analysis of the density", "program": "our DFT code", "known_error": "In our tests on over 100 crystals, our DFT code's and VASP's mean charges of an element differed by 0.01 e in the median, and by about 0.3 e at most, in perchlorates, where our DFT code's match a calculation with all the electrons."}, "notes": ["Sites are numbered by element in the order of the structure's list, and are given only where an element's atoms differ by 0.05 e or more.", "A Bader charge is not an oxidation state: in a salt it's usually smaller, and in an alloy it also counts how the atoms share the space.", "Our own script averages the atoms' charges, and gives any maximum of the density on a bond between two like atoms of a non-metal or metalloid to those atoms.", "Electrons between the atoms, as in an electride, count as an atom's unless the density has a maximum there."], "values": {"mean_charges_e": {"La": 0.17, "Ag": -1.35}, "charges_of_unlike_sites_e": {"La1": 0.07, "La2": 0.27}, "mean_basin_volumes_Å3": {"La": 33.9, "Ag": 34.9}}, "structure": {"cell": {"a": 10.877, "c": 5.172}, "sites": [["La", "8h", 0.3286, 0.3286, 0], ["La", "8i", 0.3109, 0, 0], ["Ag", "2a", 0, 0, 0]], "relaxed_in": "r²SCAN", "starting_structure": "a calculated one from the Alexandria database"}, "ground_state": {"method": "r²SCAN", "program": "our DFT code", "energy_above_hull_meV_per_atom": 76, "magnetic_order": "none"}, "run_times": {"this_property": ["Our DFT code, r²SCAN single point with Bader charges (9 atoms, 320 k-points): 22 s on 4 vCPUs (AMD EPYC)."]}}